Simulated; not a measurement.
{"formula": "MoFe4Ru", "space_group": "F-43m", "property": "magnetic ground state among collinear orders", "method": {"name": "r²SCAN", "program": "dft", "known_error": "On metals of V to Ni other than oxides and halides in our tests, it told rightly whether a magnet has a net moment or is an antiferromagnet in 82 of 96, made strong magnets' net moments 14% too large on average, and gave moments to 13 of 22 that have no magnetic order. Its competing phases and elements may have used any of our builds. Put on one zero, their energies agreed within 0.13 meV per atom in nine of ten, but about one magnetic run in fifty ended in another state."}, "notes": ["The moments are spins alone, and a site's is that within a sphere whose radius is about 0.4 of its atom's shortest bond.", "Moments that are too large can reverse the polarisation's sign, as they do in iron.", "r²SCAN puts the magnetic metals Cr, Fe and Co too low in energy beside many of their compounds, so one that has been made can seem unstable, most of all where that element is among its competing phases.", "In our tests r²SCAN made most magnetic metals' net moments too large, a few by over half. A weak moment can be several times too large, and even a large one may not be real."], "caution": "Some of these results are doubtful; see the notes after them.", "values": {"magnetic_order": "ferrimagnetic", "kind_of_order_is_decided_in_this_method": true, "net_moment_μB_per_formula_unit": 10.0, "magnetisation_T": 1.54, "site_moments_μB": {"Mo": -0.79, "Fe": 2.61, "Ru": 0.87}, "spin_polarisation_at_fermi_level_percent": -54, "list_of_orders": [{"order": "parallel spins on Fe with Mo opposed", "energy_meV_per_magnetic_atom": 0}, {"order": "spins opposed in 1/4 of the Fe–Fe pairs at 2.37 Å and half at 4.11 Å", "energy_meV_per_magnetic_atom": 96}, {"order": "spins opposed in 1/3 of the Fe–Fe pairs at 2.37 Å and 2/3 at 4.11 Å", "energy_meV_per_magnetic_atom": 150}, {"order": "spins opposed in 2/3 of the Fe–Fe pairs at 2.37 Å and 1/3 at 4.11 Å", "energy_meV_per_magnetic_atom": 243}]}, "structure": {"cell": {"a": 6.713}, "sites": [["Mo", "4a", 0, 0, 0], ["Fe", "16e", 0.625, 0.625, 0.625], ["Ru", "4c", 0.25, 0.25, 0.25]], "relaxed_in": "r²SCAN", "starting_structure": "a calculated one from the Alexandria database"}, "ground_state": {"method": "r²SCAN", "program": "dft", "energy_above_hull_meV_per_atom": 150}, "notes_on_the_results": {"notes": ["By their coarse meshes of k-points, the list's energies can be several meV off.", "The polarisation is averaged over about 0.1 eV, and is negative since it favours the minority spin.", "This is the lowest state found from nine collinear starts. The list's distances and energies, per Fe, are from rougher runs with fewer k-points, on the structure relaxed from parallel spins. With the two compared states relaxed and with the full k-points, the best other state whose large spins aren't parallel lies 70 meV per Fe higher. The list leaves out further states, from +138 up.", "The best other state, which lay at +96 meV per Fe in the rougher runs, has relaxed into a structure that differs from the ground state's by a strain of up to 2.8% and shifts of up to 0.05 Å. A start with parallel spins that is relaxed from there reaches no clearly lower form.", "The ground state leaves out spin–orbit coupling, which is strong on Ru, and can change or remove the moments, and with them the order and any gap."]}}